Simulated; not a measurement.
{"formula": "Ti2CoAg", "space_group": "P4/mmm", "property": "electric field gradients and quadrupole couplings", "method": {"name": "r²SCAN", "program": "dft", "known_error": "In our tests on 74 crystals, none a known magnet or with a U, 83 quadrupole couplings lay typically 10% from the measured ones, but small ones can be far off, and in four salts with nearly degenerate d orbitals Fe's Mössbauer splittings were mostly 1.6 to 3 times too large."}, "notes": ["The gradients are for atoms at rest. Vzz is the tensor's principal value of largest size. A coupling is the size of eQVzz/h, for the isotope's tabulated quadrupole moment Q (Stone, IAEA, INDC(NDS)-0833, 2021).", "The gradients are those of the magnetic state, whose order, uneven filling of the orbitals or slight distortion can give a site a gradient or an asymmetry that the structure's symmetry forbids. Where it makes a site's atoms differ, the largest is given. An NQR line leaves out the hyperfine field of that order, which would split it.", "The remaining notes are on the crystal's structure and ground state.", "r²SCAN puts the magnetic metals Cr, Fe and Co too low in energy beside many of their compounds, so one that has been made can seem unstable, most of all where that element is among its competing phases.", "r²SCAN can give a metal moments that are too large, or that the real one lacks, and can choose the wrong order."], "caution": "Some of these results are doubtful; see the notes after them.", "structure": {"cell": {"a": 2.904, "c": 7.222}, "sites": [["Ti", "2g", 0, 0, 0.2132], ["Co", "1c", 0.5, 0.5, 0], ["Ag", "1d", 0.5, 0.5, 0.5]], "relaxed_in": "r²SCAN", "starting_structure": "a calculated one from the Alexandria database"}, "values": {"sites": {"Ti": {"Vzz_1e21_V_per_m2": 1.7, "asymmetry": 0.0, "isotope": "49Ti", "quadrupole_coupling_size_MHz": 10.2, "highest_NQR_line_MHz": 2.18}, "Co": {"Vzz_1e21_V_per_m2": 1.6, "asymmetry": 0.0, "Vzz_axis": "along c", "isotope": "59Co", "quadrupole_coupling_size_MHz": 16.2, "highest_NQR_line_MHz": 3.47}, "Ag": {"Vzz_1e21_V_per_m2": -2.45, "asymmetry": 0.0}}}, "ground_state": {"method": "r²SCAN", "program": "dft", "energy_above_hull_meV_per_atom": 117, "magnetic_order": "ferromagnetic"}, "notes_on_the_results": {"notes": ["By Löwdin's projections, Co's d orbitals hold 7.80 electrons, and dxy + dx²−y² − (dxz + dyz)/2 − dz² is −0.01, with z along the axis of Vzz. These counts move charge from anions to cations, so they compare only between sites with like neighbours, and to about 0.03 electron. A positive imbalance makes Vzz more positive, but uneven p orbitals, which aren't counted, often outweigh it.", "At Ti and Ag, a coarser mesh of k-points may change the gradient by up to a quarter, or by 0.04 × 10²¹ V/m² where it is small."]}, "run_times": {"this_property": ["r²SCAN single point with electric field gradients, 2 runs (4 atoms, spin-polarised): 27 s (6,272 k-points) and 3.0 min (15,884 k-points) on 16 vCPUs.", "r²SCAN single point (4 atoms, 4,096 k-points, spin-polarised): 2.6 min on 4 vCPUs (Intel Xeon).", "Together these used 65 vCPU-minutes."]}}